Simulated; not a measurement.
{"what": "Modifying a surface, as before an etch: added HF, on Si(111), with one H on each top Si atom", "coverage": "1 HF molecule in the cell, which is 0.9 per nm², or 1/9 for each (1×1) cell of the unreconstructed face", "series": "The coverage changes, through 1, 2, 3, 4 and 6 in the cell.", "method": "Plane-wave PAW DFT in our DFT code, with a smooth cutoff centred on 570 eV, a Γ-centred 3×3 mesh, a dipole correction, and Gaussian smearing of 0.02 eV, extrapolated to zero. Slabs and gases were relaxed in r²SCAN+rVV10. RPBE, rev-vdW-DF2 and HSE06 are single points on the r²SCAN+rVV10 structures and lattice, and of those only rev-vdW-DF2 has dispersion. The cell keeps the untreated lattice, so a modified layer can be strained. Energies have no zero-point, thermal or spin–orbit terms, and none is a barrier. Each slab's energy had a search for lower electronic states, spin-polarised ones included (a lighter one in HSE06). Each gas is the lowest of a few shapes, in each functional's own lowest spin, which needn't be the measured ground state.", "starting_surface": "H₁₈Si₅₄, over 115.2 Å². The slab was cut from the bulk crystal, with 3 bilayers and an H-capped back. The lowest bilayer and its H are held.", "search": "Basin hopping with short anneals, on the learned potentials PET-MAD-XS and PET-MAD-S (1.6), which have no spin, tried 3,942 structures, with the added atoms on the surface, in its bonds and beneath it. The lowest structures on like materials and with other added elements were also tried here, first on a learned potential. The surface's own atoms could move, but none was added or lost. A structure didn't count if a molecule had come off (but for a hydride that hydrogen bonds hold), if two like added atoms had bonded, if one lay among the held atoms, or if it stood over 6 Å above the starting top. DFT calculated 9 of them and relaxed 6, with PET-MAD-S choosing the optimiser's steps. The lowest in this cell needn't be the real surface's form, nor one that it can reach.", "known_errors": "This kind's check against measurements passed for structures, and missed for energies and levels. In r²SCAN+rVV10, 25 bond lengths of adatoms on metals, Si and Ge were off by a mean 1.3% (0.03 Å), and the commonest site was right in all 30 layers, though for I on Ni(100) the lowest structure was a rebuilt one, and not the measured overlayer. It overbound H, O, Cl and I on metals by a mean 12% of the bond to the free atom (0.41 eV in 14 cases, against a mark of 8%), and by 28% in the four with a halogen. On those 14, rev-vdW-DF2 erred by 12% and RPBE by 5%. They take the lowest calculated coverage, which can be below the measured one. In r²SCAN+rVV10, eight changes of a work function, ionisation energy or electron affinity were off by a mean 38% (0.51 eV, against a mark of 25%), and 11 of 12 measured signs were right. The largest error was 87% (2.6 eV), for O on diamond, where the search found a rebuilt layer that the real surface needn't have. No binding energy was checked on a semiconductor. Against nine measured enthalpies of reactions among main-group gases, the bare electronic energies were off by a mean 2% (0.16 eV) in r²SCAN+rVV10, 8% in RPBE, 5% in rev-vdW-DF2 and 2% in HSE06. Against four of tungsten's fluorides, which also lack spin–orbit coupling, r²SCAN+rVV10 overbound by a mean 7% (0.9 eV). Removal energies haven't been checked against measurements, and aren't etch rates. They can jump by several eV between coverages, with how well the hole heals. Of about 1,600 whose remaining atoms another calculation also reached, a fifth were over 10% lower with the rest in its lowest known form. RPBE's removal energies can be far below the others'. In one test each on Si, TiN and HfO₂, relaxing the slabs in RPBE at its own volume raised them by 1, 5 and 19% (up to 0.65 eV), which closed under a fifth of that difference. A second search, twice as hard and from another seed, ended over 0.05 eV a cell above or below the first in 3 of 78 plain overlayers, and in 33 of 76 rebuilt layers. Those 33 differed by a median 3% of the mean reaction energy (0.04 eV), and four by over 10%. On the same structures and one k-point, VASP differed from our DFT code by a mean 0.7% in both 173 reaction energies (0.01 eV) and 100 removal energies (0.03 eV). Lower structures can still have been missed. A rebuilt layer's shift of levels depends on the structure that its search ended in, which all the methods share. In 76 such layers a second search moved it by a mean 22% (0.24 eV) in r²SCAN+rVV10, and by up to 2 eV, with a change of sign. It moved 78 plain overlayers' shifts by a mean 4%, and seven of those by 0.05 to 0.5 eV.", "lowest_structure_in_r²SCAN+rVV10": "Back bonds broken in the cell: 1. Added atoms that lie beneath a neighbour: 0. Atoms other than H, N, O, S and halogens that lie over 1.2 Å from the starting places that they best match: 1 Si (up to 1.4 Å). Still whole: 0 of the 1 HF.", "reaction_energies_eV (negative is downhill)": [{"reaction": "HF(g) → HF(surface, split or whole)", "mean_from_the_starting_surface": {"r²SCAN+rVV10": -0.48, "RPBE": -0.18, "rev-vdW-DF2": -0.44, "HSE06": -0.25}, "methods_on_its_sign": "they agree"}], "taking_off_an_atom": {"about": "The energy to take one atom of the surface into the gas, alone or with ligands from within 5 Å. PET-MAD-S ranked up to 12 unlike atoms that have enough within that reach, mostly with only their own and the nearest others, and DFT relaxed what the easiest of those left behind. That had no further search, so each value is an upper bound on its reaction's energy in this cell. A lone atom was taken from a modified site. Bonds and moves are net changes, since a like atom can drop into the hole. Only these products were tried.", "from_this_surface": [{"leaves_as": "SiF(g)", "its_unpaired_electrons_in_r²SCAN+rVV10": 1, "energy_eV": {"r²SCAN+rVV10": 4.33, "RPBE": 3.68, "rev-vdW-DF2": 4.08, "HSE06": 4.07}, "methods_on_the_sign": "they agree", "bonds_cut": {"Si–Si": 3, "Si–H": 1, "Si–F": 1}, "net_bonds_gained_by_the_rest": {"Si–Si": 1, "Si–H": 1}, "its_ligands": "It had none of its 1 ligand, and took 1 from other atoms.", "atoms_tried": 4, "largest_move_of_the_rest_Å": 1.96}], "from_the_starting_surface": [{"leaves_as": "SiH(g)", "its_unpaired_electrons_in_r²SCAN+rVV10": 1, "energy_eV": {"r²SCAN+rVV10": 6.97, "RPBE": 5.94, "rev-vdW-DF2": 6.39, "HSE06": 6.96}, "methods_on_the_sign": "they agree", "bonds_cut": {"Si–Si": 3}, "its_ligands": "It had 1 of its 1 ligand already.", "atoms_tried": 2, "largest_move_of_the_rest_Å": 0.11, "doubts": ["Some of these results are doubtful; see the notes after them."], "notes_on_the_results": {"doubts": ["It has little or no gap in r²SCAN+rVV10, and the mesh was chosen for a slab with one."]}}]}, "the_modified_layer": {"about": "All in r²SCAN+rVV10, as means over each group. For the surface's own atoms, two numbers are the values before and after the modification. Bonds are judged by distance. A back bond joins two of the starting surface's atoms, other than H and terminal groups, and counts as broken once it's 25% longer or another atom has gone into it. ICOHP (more negative for a stronger covalent bond, and not a bond energy) and the bond order ICOBI come from our DFT code's own, still provisional projection, and compare only between bonds of the same elements. Bader's charges are left out where their basins are in doubt. Löwdin's depend on the projection, and show only trends.", "added_atoms": [{"atoms": "1 F, bonded to 1 Si", "height_over_those_Å": 1.62, "Bader_charge_e": -0.88, "Löwdin_charge_e": -0.48, "F–Si": {"length_Å": 1.624, "ICOHP_eV": -7.83, "ICOBI": 0.63}}, {"atoms": "1 H, bonded to 1 Si", "height_over_those_Å": 1.51, "Bader_charge_e": -0.68, "Löwdin_charge_e": -0.1, "H–Si": {"length_Å": 1.506, "ICOHP_eV": -5.9, "ICOBI": 0.86}}], "lowest_and_highest_added_atom_over_the_starting_top_Å": [-3.19, 0.79], "mean_distance_to_the_nearest_like_added_atom_Å": {"F": 11.53, "H": 11.53}, "the_surface's_atoms": [{"atoms": "1 Si, bonded to 1 F of the added atoms", "rise_Å": 1.42, "Bader_charge_e": [-0.01, 0.83], "change_of_Löwdin_charge_e": 0.65, "back_bonds_an_atom": {"before": 4.0, "kept": 3.0, "broken": 1.0}, "kept_back_bonds": {"to": "Si", "length_Å": [2.346, 2.383], "ICOHP_eV": [-5.55, -5.56], "ICOBI": [0.938, 0.901]}}, {"atoms": "1 Si, bonded to 1 H of the added atoms", "rise_Å": -0.08, "Bader_charge_e": [0.0, 0.54], "change_of_Löwdin_charge_e": 0.13, "back_bonds_an_atom": {"before": 4.0, "kept": 3.0, "broken": 1.0}, "kept_back_bonds": {"to": "Si", "length_Å": [2.354, 2.346], "ICOHP_eV": [-5.53, -5.6], "ICOBI": [0.924, 0.936]}}], "broken_back_bonds_in_the_cell": 1}, "levels_eV": {"about": "The edges are the highest filled and lowest empty levels on the mesh, from the vacuum over the top face. The whole slab's are often states of its untreated back. They are a thin slab's, which may be surface states, and aren't the bulk's ionisation energy or electron affinity.", "edges": {"r²SCAN+rVV10": {"before": {"whole_slab": [-4.92, -3.63]}, "after": {"whole_slab": [-5.32, -3.98]}}, "HSE06": {"before": {"whole_slab": [-5.15, -3.44]}, "after": {"whole_slab": [-5.57, -3.81]}}}, "rise_of_the_vacuum_level_over_the_held_atoms'_potential": {"r²SCAN+rVV10": 0.39, "RPBE": 0.37, "rev-vdW-DF2": 0.38, "HSE06": 0.41}}, "other_structures": {"others_that_r²SCAN+rVV10_relaxed_to_within_0.01_to_0.2_eV_a_cell": 3}, "structure": {"about": "Relaxed in r²SCAN+rVV10, in Cartesian Å, and without its 27 deepest atoms.", "cell": [[11.531, 0.0, 0.0], [-5.766, 9.986, 0.0], [0.0, 0.0, 30.0]], "added": ["F -1.92 5.55 12.81", "H -1.92 5.55 8.84"], "others": ["H 0.57 4.11 12.13", "H 7.11 4.11 12.13", "H -1.92 8.43 12.13", "H 9.61 1.11 12.03", "H 1.92 7.77 12.03", "H 5.76 7.77 12.03", "H 1.90 1.10 12.01", "H 5.78 1.10 12.01", "H 3.84 4.46 12.01", "Si -1.92 5.55 11.19", "Si 7.58 4.38 10.73", "Si 0.10 4.38 10.73", "Si -1.92 7.89 10.73", "Si 9.61 1.11 10.53", "Si 1.92 7.77 10.53", "Si 5.76 7.77 10.53", "Si 1.91 1.11 10.51", "Si 5.77 1.11 10.51", "Si 3.84 4.45 10.51", "Si 3.84 2.22 9.77", "Si 7.70 2.23 9.77", "Si -0.01 2.23 9.77", "Si 1.90 5.55 9.77", "Si -3.84 8.86 9.77", "Si -0.01 8.86 9.77", "Si 5.78 5.55 9.77", "Si 3.84 8.88 9.77", "Si 3.84 2.22 7.42", "Si 7.69 2.23 7.42", "Si 0.00 2.23 7.42", "Si 1.92 5.55 7.42", "Si -0.01 8.88 7.42", "Si -3.84 8.88 7.42", "Si 5.77 5.55 7.42", "Si 3.84 8.88 7.42", "Si -1.92 5.55 7.33", "Si 7.69 0.00 6.64", "Si 0.00 0.00 6.64", "Si 3.84 6.66 6.64", "Si 5.76 3.33 6.63", "Si 3.84 0.00 6.63", "Si 1.92 3.33 6.63", "Si 9.61 3.31 6.62", "Si 0.01 6.67 6.62", "Si 7.67 6.67 6.62"]}, "run_times": ["r²SCAN+rVV10 relaxation of the starting surface in our DFT code, with other functionals' single points (72 atoms): 305 s on 16 vCPUs (AMD EPYC).", "r²SCAN+rVV10 relaxations of a gas in our DFT code, with other functionals' single points, 3 runs (2 atoms): 476 to 1,851 s each on 8 vCPUs (AMD EPYC).", "relaxations with the treatment undone, on the learned potential PET-MAD-S (1.6): 20 s on 16 vCPUs (AMD EPYC).", "r²SCAN+rVV10 relaxations of the surfaces that products leave behind, in our DFT code, with other functionals' single points, 3 runs (70 to 72 atoms): 1,516 to 3,920 s each on 16 vCPUs (AMD EPYC, AMD EPYC 9755, Intel Xeon).", "HSE06 single points in our DFT code, from r²SCAN+rVV10's states, 2 runs (70 to 74 atoms): 42 to 48 s each on one H200.", "a look for atoms to remove, on the learned potential PET-MAD-S (1.6): 21 s on 16 vCPUs (Intel Xeon).", "basin hopping on the learned potentials PET-MAD-XS and PET-MAD-S (1.6), 2 runs (74 atoms): 750 to 1,083 s each on 16 vCPUs (Intel Xeon).", "r²SCAN+rVV10 relaxations of a coverage's candidates in our DFT code, with other functionals' single points (74 atoms): 853 s on 16 vCPUs (AMD EPYC).", "relaxations with a learned potential, and not DFT, 2 runs (74 atoms): 1 s each on one shared H100.", "HSE06 single points in our DFT code, from r²SCAN+rVV10's states (72 atoms): 29 s on one H100."]}